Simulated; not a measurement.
{"series": "Al in place of the X (X is the site's own atom), at the dangling bond that H113 leaves in a stack of SiO₂ on Si(001) (model 3), and in stacks of the same bonding, by the channel's share of Ge", "what_changes": "the channel's share of Ge", "about": "These values are gathered from the members' own records, and the series may have further members that aren't given here. A pair of members is compared in the methods that have both. The methods disagree on it if two put it in opposite orders, each by more than any stated margin, and it's otherwise too close to tell if one is within that margin. Signs are counted likewise. A percentage is null where the mean size is within the margin. Agreement between methods doesn't show that they're right.", "quantities": [{"quantity": "the energy that passivation takes up, in eV, with atoms exchanged with their elements and the Fermi level at mid-gap in the material that each member names", "methods_and_checks": [{"for": ["25%: a dangling bond on Si, backed by three O, with Si₀.₇₅Ge₀.₂₅"], "about": "Plane-wave PAW DFT, with waves that fade out about a cutoff of 510 eV and end at 561, the one k-point (¼, ¼, ¼) and 0.01 eV of Gaussian smearing. The meta-GGA r²SCAN and the screened hybrid HSE06 each relaxed all the atoms, at a fixed lattice. The learned potential PET-MAD proposed the forms. Each defect is in its lowest held charge, and a group such as OH is whole unless a note says otherwise. A layer's band edges are calculated apart, in the same functional on a k-mesh, and lined up by the potential at its inner atoms. They are the bulk material's, and lack a thin layer's confinement, though a monolayer's are those of the lone sheet. A crystal's have r²SCAN's shift from spin–orbit coupling, which nothing else has, and a glass's lie in the tails of its bands. Against 10 measured activation energies of H₂'s reaction with dangling bonds and of the H's loss, with zero-point terms, HSE06 was 0.35 eV off on average (16% of their size). That missed our marks, but beat predicting no change between like cases. The others' mean misses were: HISS 0.36 eV (17%), r²SCAN 0.39 eV (18%). At the Si and Ge of a channel, its barriers counted from H₂ in the gas were on average 0.33 eV too low (21%), and its energies to free an H atom 0.48 eV too high (18%). Some of the measured barriers count from H₂ dissolved in the oxide, which could move that first error by 0.1 eV (6%) either way. Those are all in Si, SiGe, SiC or SiO₂, and no other material's, passivant's or step's energy was checked. r²SCAN's anharmonic X–H stretches were on average 2.6% from 12 measured ones, some of them on free surfaces. That failed our check, as it did no better between like cases than predicting no change. Against 10 measured levels of dangling bonds at Si and SiC under SiO₂, HSE06 was 0.58 eV off on average (28% of the gap). That failed our check, as it did no better between like cases than predicting no change. On Si its +1/0 levels were on average 0.31 eV too low (28%), and its 0/−1 levels 0.13 eV too high (12%). On SiC those of a C adatom over a second-layer C, which may not be the measured centre, were 2.01 eV too high (62%). Against 46 measured levels of main-group defects in bulk crystals, placed in the middle of such stacks' channels, HSE06 gave a value for 43, and was 0.13 eV off on average (7% of the gap). That missed our marks, but beat predicting no change between like cases. Against 24 measured levels of transition metals placed likewise, HSE06 was 0.18 eV off on average (13% of the gap). That passed our check. Against 9 measured levels in insulators, which are less surely assigned, HSE06 gave a value for 7, and was 0.54 eV off on average (8% of the insulator's calculated gap), mostly too low. That missed our marks, but beat predicting no change between like cases. Against 36 measured valence offsets at insulators, HSE06 was 0.73 eV off on average (36% of their size), mostly too low. That missed our marks, but beat predicting no change between like cases. HSE06's isotropic hyperfine couplings were a median of 22% from 9 measured ones. That missed our marks, but beat predicting no change between like cases. On SiO₂ on strained Si₀.₇₅Ge₀.₂₅(001): The disorder of so small a cell leaves a built-in field of about 0.5 V/nm in the film, in HSE06, which shifts its levels with depth. The alloy's order has two planes of pure Si and two of half Ge in turn, which a trend with depth will follow. The three planes beside interface 2 have no Ge."}, {"for": ["50%: a dangling bond on Si, backed by three O, with Si₀.₅Ge₀.₅"], "about": "Plane-wave PAW DFT, with waves that fade out about a cutoff of 510 eV and end at 561, the one k-point (¼, ¼, ¼) and 0.01 eV of Gaussian smearing. The meta-GGA r²SCAN and the screened hybrid HSE06 each relaxed all the atoms, at a fixed lattice. The learned potential PET-MAD proposed the forms. Each defect is in its lowest held charge, and a group such as OH is whole unless a note says otherwise. A layer's band edges are calculated apart, in the same functional on a k-mesh, and lined up by the potential at its inner atoms. They are the bulk material's, and lack a thin layer's confinement, though a monolayer's are those of the lone sheet. A crystal's have r²SCAN's shift from spin–orbit coupling, which nothing else has, and a glass's lie in the tails of its bands. Against 10 measured activation energies of H₂'s reaction with dangling bonds and of the H's loss, with zero-point terms, HSE06 was 0.35 eV off on average (16% of their size). That missed our marks, but beat predicting no change between like cases. The others' mean misses were: HISS 0.36 eV (17%), r²SCAN 0.39 eV (18%). At the Si and Ge of a channel, its barriers counted from H₂ in the gas were on average 0.33 eV too low (21%), and its energies to free an H atom 0.48 eV too high (18%). Some of the measured barriers count from H₂ dissolved in the oxide, which could move that first error by 0.1 eV (6%) either way. Those are all in Si, SiGe, SiC or SiO₂, and no other material's, passivant's or step's energy was checked. r²SCAN's anharmonic X–H stretches were on average 2.6% from 12 measured ones, some of them on free surfaces. That failed our check, as it did no better between like cases than predicting no change. Against 10 measured levels of dangling bonds at Si and SiC under SiO₂, HSE06 was 0.58 eV off on average (28% of the gap). That failed our check, as it did no better between like cases than predicting no change. On Si its +1/0 levels were on average 0.31 eV too low (28%), and its 0/−1 levels 0.13 eV too high (12%). On SiC those of a C adatom over a second-layer C, which may not be the measured centre, were 2.01 eV too high (62%). Against 46 measured levels of main-group defects in bulk crystals, placed in the middle of such stacks' channels, HSE06 gave a value for 43, and was 0.13 eV off on average (7% of the gap). That missed our marks, but beat predicting no change between like cases. Against 24 measured levels of transition metals placed likewise, HSE06 was 0.18 eV off on average (13% of the gap). That passed our check. Against 9 measured levels in insulators, which are less surely assigned, HSE06 gave a value for 7, and was 0.54 eV off on average (8% of the insulator's calculated gap), mostly too low. That missed our marks, but beat predicting no change between like cases. Against 36 measured valence offsets at insulators, HSE06 was 0.73 eV off on average (36% of their size), mostly too low. That missed our marks, but beat predicting no change between like cases. HSE06's isotropic hyperfine couplings were a median of 22% from 9 measured ones. That missed our marks, but beat predicting no change between like cases. For SiO₂ on strained Si₀.₅Ge₀.₅(001), the HSE06 barrier for electrons from Si₀.₅Ge₀.₅ into amorphous SiO₂, as a mean over its interfaces, is 0.70 eV (23%) under one laboratory's measurement. On SiO₂ on strained Si₀.₅Ge₀.₅(001): The disorder of so small a cell leaves a built-in field of about 0.5 V/nm in the film, in HSE06, which shifts its levels with depth."}], "members": [{"member": "25%: a dangling bond on Si, backed by three O, with Si₀.₇₅Ge₀.₂₅", "note": "Bare: In r²SCAN the search found a lower electronic state for charge −1, whose energy is given without a relaxation of its own. Bare: In charge 0 the atoms ended in different forms in HSE06 and r²SCAN, so part of their difference is one of structure.", "HSE06": -2.11, "HISS": -2.26, "r²SCAN": -2.08}, {"member": "50%: a dangling bond on Si, backed by three O, with Si₀.₅Ge₀.₅", "HSE06": -2.12, "HISS": -2.28, "r²SCAN": -2.09}], "agreement": {"margin": 0.05, "all methods": {"on_each_member's_sign": {"agree": 2, "disagree": 0}, "on_each_pair's_order": {"agree": 0, "disagree": 0, "too_close_to_tell": 1}}, "HISS against HSE06": {"on_each_member's_sign": {"agree": 2, "disagree": 0}, "on_each_pair's_order": {"agree": 0, "disagree": 0, "too_close_to_tell": 1}, "mean_difference": -0.155, "mean_absolute_difference_as_percent_of_the_mean_size": 7.3, "mean_absolute_difference_in_changes_between_members_as_percent_of_their_mean_size": null}, "r²SCAN against HSE06": {"on_each_member's_sign": {"agree": 2, "disagree": 0}, "on_each_pair's_order": {"agree": 0, "disagree": 0, "too_close_to_tell": 1}, "mean_difference": 0.03, "mean_absolute_difference_as_percent_of_the_mean_size": 1.4, "mean_absolute_difference_in_changes_between_members_as_percent_of_their_mean_size": null}}}]}